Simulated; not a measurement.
{"formula": "Nb3Sb2Te5", "space_group": "I-43m", "property": "refractive index and optical absorption", "method": {"name": "r²SCAN by independent particles, moved to HSE06's gap, without excitons, local fields, phonons or spin–orbit coupling", "program": "dft", "known_error": "In our tests on 54 crystals with direct gaps over 1.2 eV, it missed the refractive index measured below the gap by 3% on average, while Abbe numbers were about a quarter too high, and absorption near the edge was often only half the measured."}, "notes": ["If p, d or f levels of Sb and Te form a band edge, spin–orbit coupling mixes them, which can brighten a weak or forbidden transition, though not one that parity forbids.", "The onsets share the error of HSE06's gap. In our tests on 150 semiconductors to which it gave 1 to 4 eV, HSE06 missed the measured gap by 0.3 eV on average, and was up to about 1 eV too narrow in ionic ones.", "Coordinates of k are in the reciprocal axes of the conventional cell."], "caution": "Some of these results are doubtful; see the notes after them.", "values": {"refractive_index_at_long_wavelengths": 4.42, "electronic_permittivity": 19.5, "refractive_index_at_589_nm": 5.85, "abbe_number": null, "onset_of_direct_absorption_at_1_per_μm_eV": 1.5, "onset_above_band_gap_eV": 0.25, "onset_of_direct_absorption_at_10_per_μm_eV": 1.66, "direct_absorption_at_589_nm_per_μm": 28, "efficiency_of_an_ideal_solar_cell_0.5_μm_thick_by_direct_absorption_percent": 25.1}, "structure": {"cell": {"a": 9.892}, "sites": [["Nb", "12e", 0.3429, 0, 0], ["Sb", "8c", 0.1659, 0.1659, 0.1659], ["Te", "8c", 0.3368, 0.3368, 0.3368], ["Te", "12d", 0.25, 0.5, 0]], "relaxed_in": "r²SCAN", "starting_structure": "a calculated one from the Materials Project"}, "ground_state": {"method": "r²SCAN", "program": "dft", "energy_above_hull_meV_per_atom": 6, "magnetic_order": "none"}, "notes_on_the_results": {"notes": ["Every transition is moved up by 0.25 eV, which makes the least direct gap 1.49 eV, as in HSE06. The band gap in HSE06 is 1.25 eV, and without phonons nothing is absorbed between the two.", "The transition across r²SCAN's least direct gap, at a point near k = (0.8, 0.13, 0.13), is weak: its Kane energy 2|p|²/m is 0.14 eV, as a mean over polarisations. That is summed over the 2 transitions within about 0.03 eV of the lowest. The first transition at that point whose mean Kane energy is 1 eV or more lies 0.37 eV higher.", "Up to 8 eV, the mean ε₂, smoothed, has peaks of 33 at 2.7 eV and 29 at 3.4 eV.", "Light of 589 nm lies above the direct gap, so the index there is the real part of a complex one, which we haven't tested and which can change fast with the wavelength. The index doesn't rise from 656 nm to 486, where it is 5.74 and 5.59, so it has no Abbe number.", "Sunlight (AM1.5G) offers 37.6 mA/cm² above the band gap of 1.25 eV, of which a film 500 nm thick on a mirror, with no reflection at its front, absorbs 28.8 by direct transitions. With only the radiative loss of a perfect absorber with that gap, a film's efficiency would be 25.1%.", "Spin–orbit coupling, which is left out, narrows the least direct gap by 0.10 eV, and may move the onsets by as much.", "The remaining notes are on the crystal's structure and ground state.", "Without spin–orbit coupling, a narrow gap in r²SCAN of a compound of Sb, Te, Hg or Tl can be too wide as well as too narrow."]}, "run_times": {"this_property": ["HSE06 single point with band energies (20 atoms, 32 k-points, bands at 4 k-points): 2.3 min on 16 vCPUs (Intel Xeon).", "r²SCAN single point with independent-particle optics, 2 runs (20 atoms, 32 k-points): 43 s (1 k-point for the optics, 60 empty bands) and 7.9 min (119 empty bands) on 4 vCPUs (AMD EPYC).", "Together these used 71 vCPU-minutes."]}}